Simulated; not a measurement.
{"formula": "Ca6Al7O16", "space_group": "I-43d", "property": "orbital make-up of the electronic states", "method": {"name": "r²SCAN, with Löwdin's projections of the states", "program": "our DFT code", "known_error": "In our tests on 61 crystals, our DFT code and VASP agreed within 0.05 eV on a centre and 1 point on a share nine times in ten, but another choice of orbitals often changes a share by 10 to 60% of itself, and typically moves a centre by 0.1 eV, or by 0.3 for an early metal's d and 0.7 for a metal's p."}, "notes": ["Our DFT code projects the states on free atoms' orbitals, made orthogonal by Löwdin's method, and our own script averages over energy, so counts and shares are approximate.", "A shell's centre is the mean energy of the middle 80% of its filled states, over all its element's atoms, and its marks are the means around their 10% and 90% points. Its count includes its share of the bonds, so a formally empty shell has one too.", "What a shell has below the lowest energy that is counted, as in the 2s bands of N, O and F, is left out, so its count can be short.", "Energies are from the Fermi level, and states are counted down to −12 eV. A shell may have gaps between its marks, so its centre is a mean and needn't be a level. Weight in a distant band can pull a mark far out, and the centre too.", "Densities of states are of both spins, and are converged to about 5%, except beside narrow peaks and in dips. Those at the Fermi level are averaged over about 0.1 eV, so beside a steep edge they take in its tail.", "The empty d shell of Ca is projected on for the shares, and not for the counts.", "The d shell of Ca is wide enough to take in part of the neighbours' states, so its weight at the Fermi level can be too high."], "caution": "Some of these results are doubtful; see the notes after them.", "values": {"filled_shells": {"Al 3p": {"electrons_per_atom": 0.7, "centre_eV": -7.52, "lower_mark_eV": -8.9, "upper_mark_eV": -5.8}, "O 2p": {"electrons_per_atom": 5.3, "centre_eV": -6.56, "lower_mark_eV": -8.8, "upper_mark_eV": -5.2}}, "states_at_the_fermi_level_per_eV_per_atom": 0.075, "mean_states_per_eV_per_atom_in_ranges_from_the_fermi_level": {"−1.5 to 0 eV": 0.023, "−0.3 to 0 eV": 0.061, "0 to 0.3 eV": 0.11, "0 to 1.5 eV": 0.11}, "shares_at_the_fermi_level_percent": {"Ca 3d": 18, "Al 3p": 12, "O 2p": 11, "the rest": 58}, "states_at_the_fermi_level_per_eV_per_atom_of_its_element": {"Ca 3d": 0.066, "Al 3p": 0.038, "O 2p": 0.015}}, "structure": {"cell": {"a": 11.995}, "sites": [["Ca", "24d", 0.112, 0, 0.25], ["Al", "12a", 0.375, 0, 0.25], ["Al", "16c", 0.233, 0.233, 0.233], ["O", "16c", 0.0661, 0.0661, 0.0661], ["O", "48e", 0.0353, 0.0558, 0.6501]], "relaxed_in": "r²SCAN", "starting_structure": "a calculated one from the Materials Project"}, "ground_state": {"method": "r²SCAN", "program": "our DFT code", "energy_above_hull_meV_per_atom": 0, "magnetic_order": "none"}, "notes_on_the_results": {"notes": ["Within 1.5 eV of the Fermi level the density of states, per eV and atom and averaged over about 0.1 eV, is highest (0.42) at +0.55 eV. It stays above half of that from +0.33 to +0.68 eV. Unaveraged, it is under 0.002, as in a gap or a very light band, from about −4.94 to −0.89 eV.", "The rest of the states lies in shells that aren't named, such as most elements' outer s, or in no orbital, as between the atoms. At the Fermi level it is so large that the named shells are a poor description. Most metals' empty p shells aren't projected on, so their neighbours' counts and shares take in part of that weight.", "The remaining notes are on the crystal's structure and ground state.", "The ground state's Fermi level lies about 0.9 eV above a gap of about 4.0 eV, with 2 electrons between them for every 58 atoms."]}, "run_times": {"this_property": ["Our DFT code, r²SCAN single point with density of states, 2 runs (58 atoms, 5×5×5 k-mesh, 8×8×8 k-mesh for the density of states): 2.6 to 3.3 min each on 16 vCPUs.", "Of these, the runs added for the analysis of the shells used 42 vCPU-minutes.", "Of these, the runs added for the analysis of the Fermi level used 52 vCPU-minutes."]}}